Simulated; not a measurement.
{"formula": "BaYb2O4", "space_group": "Pnma", "property": "band gap and magnetic moments under pressure", "method": {"name": "r²SCAN, from cells of slightly less and more volume with the shape and atoms relaxed, at 0 K", "program": "dft", "known_error": "In our tests of r²SCAN on nine mostly stiff crystals without moments, the gap's dE/d ln V was on average 1.0 eV from the measured one and its dE/dP 7 meV per GPa, though a soft crystal's error per GPa can be many times that, and those tests say nothing of a magnet's slopes."}, "notes": ["The remaining notes are on the crystal's structure and ground state.", "r²SCAN binds trivalent Yb too weakly, by about 0.6 eV for each Yb atom beyond its usual error, and divalent YbCl₂ by 0.4, in our tests against measurement. It also puts Yb's filled 4f levels too high, which narrows the gap of a compound of divalent Yb or closes it.", "The ground state's band edges weren't searched for again with spin–orbit coupling, so its gap with that may be too wide. The ground state's two gaps alone don't show whether spin–orbit coupling has inverted the bands.", "Beside the open 4f shell of trivalent Ce, Eu or Yb, the gap in r²SCAN usually opens at the 4f levels, and was 4 to 8 times too narrow in our tests on five oxides.", "With spin–orbit coupling a gap in r²SCAN is usually too narrow, unless the bands are inverted, so it needn't be nearer the real one than the gap without.", "r²SCAN can choose the wrong magnetic order, or give one to a crystal that really has none."], "caution": "Some of these results are doubtful; see the notes after them.", "structure": {"cell": {"a": 10.287, "b": 3.401, "c": 11.982}, "sites": [["Ba", "4c", 0.2464, 0.25, 0.15], ["Yb", "4c", 0.0787, 0.25, 0.8921], ["Yb", "4c", 0.0723, 0.25, 0.389], ["O", "4c", 0.0692, 0.25, 0.5734], ["O", "4c", 0.2919, 0.25, 0.8424], ["O", "4c", 0.3862, 0.25, 0.5167], ["O", "4c", 0.4789, 0.25, 0.283]], "relaxed_in": "r²SCAN", "starting_structure": "a calculated one from the Materials Project"}, "values": {"gap_slope_with_pressure_meV_per_GPa": 1.7, "gap_slope_with_log_volume_eV": -0.22, "least_direct_gap_slope_with_log_volume_eV": -0.31, "log_moment_slope_with_log_volume": 0.02, "hydrostatic_bulk_modulus_GPa": 129}, "ground_state": {"method": "r²SCAN", "program": "dft", "energy_above_hull_meV_per_atom": 0, "band_gap_eV": 0.48, "band_gap_with_spin_orbit_eV": 0.38, "magnetic_order": "ferromagnetic", "kind_of_order_is_decided_in_this_method": false}, "notes_on_the_results": {"notes": ["With 2% less and more volume (steps of 0.02 in ln V), and the shape and atoms relaxed, in the same magnetic order, the pressure changes by +2.70 and −2.48 GPa, which is a bulk modulus of 129 GPa. Each 1% of volume changes a by 0.40%, b by 0.27% and c by 0.33%.", "The r²SCAN gap changes by +4 meV when squeezed and by −5 meV when stretched, so dE/d ln V is −0.22 eV and dE/dP is 1.7 meV per GPa.", "The least direct gap changes by +6 meV when squeezed and by −7 meV when stretched, so its dE/d ln V is −0.31 eV and its dE/dP is 2.4 meV per GPa.", "The integral of the spin density's size, which is 0.30 μB per atom, changes by −0.03% when squeezed and by +0.04% when stretched, so d ln m/d ln V is 0.02. The net moment doesn't change.", "A slope of under 1 eV in the volume is within the method's error, so even its sign is unsure.", "Spin–orbit coupling may invert the bands, and these values, which leave it out, could then be far off.", "The remaining notes are on the crystal's structure and ground state.", "Learned potentials relaxed some other structures of this formula and put them higher, and DFT didn't calculate them, so one may still be lower.", "The magnetic order is undecided, since the lowest states are too close to rank with confidence."]}, "run_times": {"this_property": ["r²SCAN relaxation in a fixed cell, 6 runs (28 atoms, 96 k-points, spin-polarised): from 3.4 min (3 steps) to 22 min (7 steps) on 16 vCPUs, summing to 66 min.", "r²SCAN single point with band energies, 3 runs (28 atoms, 96 k-points, bands at 38 k-points, spin-polarised): 38 to 43 s each on 16 vCPUs (AMD EPYC), summing to 2.0 min.", "Together these used 18 vCPU-hours."]}}